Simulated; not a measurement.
{"formula": "SnGeOF2", "space_group": "C2/m", "property": "lattice thermal conductivity", "of": {"temperature_K": 300}, "method": {"name": "the phonons' Boltzmann equation with three-phonon, four-phonon and isotope scattering, and wave-like tunnelling between branches, on forces from r²SCAN+rVV10", "program": "The DFT code, phono3py 4.13 and FourPhonon 1.3, with our own scripts for the force constants", "known_error": "In our test of r²SCAN+rVV10 near 300 K on 14 crystals of layers or chains, and none of molecules, it was typically a factor of 1.4 from the measured value, and mostly too high."}, "notes": ["The crystal is taken as perfectly ordered, and any mixing of its elements on one kind of site, as in a solid solution, would usually lower the conductivity, and greatly if their masses differ widely.", "The conductivity is a mean over directions, for the perfect lattice as it is at 0 K, whether or not that survives to this temperature.", "The force constants were fitted to the forces in 142 randomly displaced supercells, with Born charges found by perturbation theory with r²SCAN.", "The strongest bonds set the cubic forces' share, which says little of a loosely held atom.", "The carriers' medians are weighted by the heat that each mode carries, and that of the free path needn't be the product of the other two. These medians follow whichever modes still carry the heat, so more scattering can raise them.", "Branches are counted from the lowest at each wavevector.", "The phonons' mesh has 1,078 wavevectors, and a listed mode's share of the heat is that of all its equivalent wavevectors together. The modes nearest Γ also stand for the longer waves that the mesh misses, so their shares, and those of the lowest frequencies, depend on the mesh. The four-phonon rates are sampled at random, so the lifetime and share of a mode that is scattered mostly that way can be far off.", "Tunnelling between branches is in the conductivity, and is left out of the shares of the heat and of the medians.", "Wavevectors q are in the reciprocal axes of the conventional cell.", "The values leave out spin–orbit coupling.", "The remaining notes are on the crystal's structure and ground state.", "The gap in r²SCAN+rVV10 is typically 20 to 30% too narrow, by our tests."], "caution": "Some of these results are doubtful; see the notes after them.", "values": {"conductivity_W_per_m_K": 1.4, "conductivity_by_axis_W_per_m_K": {"a": null, "b": null, "c": 1.9}, "isotopically_pure_conductivity_W_per_m_K": 1.4, "conductivity_in_100_nm_grains_W_per_m_K": 1.1, "frequency_below_which_heat_is_carried_in_100_nm_grains_cm-1": {"50%": 40, "90%": 405}, "percent_of_heat_by_the_lowest_three_branches_in_100_nm_grains": 67, "lattice_thermal_diffusivity_mm2_per_s": 0.65, "isochoric_heat_capacity_MJ_per_m3_K": 2.12, "heat_carriers": {"median_free_path_nm": 12, "median_speed_km_per_s": 1.7, "median_lifetime_ps": 6.7, "percent_of_heat_capacity_that_carries_half_the_heat": 1.2}, "frequency_below_which_heat_is_carried_cm-1": {"50%": 34, "90%": 359}, "percent_of_heat_by_frequency_cm-1": {"0 to 50": 67, "50 to 100": 13, "100 to 150": 5, "150 to 200": 3, "200 to 250": 1, "250 to 300": 1, "300 to 350": 1, "350 to 400": 2, "400 to 450": 3, "450 to 500": 1, "over 500": 4}, "percent_of_heat_by_branch": {"1": 22, "2": 26, "3": 25, "4": 3, "5": 1, "6": 2, "7 to 30": 20}, "modes_that_carry_the_most_heat": [{"branch": 3, "at": "q = (1/7, 0, 0)", "equivalent_wavevectors": 2, "frequency_cm-1": 15, "speed_km_per_s": 2.7, "lifetime_ps": 48, "percent_of_heat": 2.3}, {"branch": 3, "at": "q = (0, 1/7, 0)", "equivalent_wavevectors": 2, "frequency_cm-1": 14, "speed_km_per_s": 2.3, "lifetime_ps": 48, "percent_of_heat": 1.9}, {"branch": 3, "at": "q = (1/7, 1/7, 0)", "equivalent_wavevectors": 4, "frequency_cm-1": 21, "speed_km_per_s": 2.6, "lifetime_ps": 21, "percent_of_heat": 1.8}, {"branch": 2, "at": "q = (1/7, 1/7, 0)", "equivalent_wavevectors": 4, "frequency_cm-1": 15, "speed_km_per_s": 2.2, "lifetime_ps": 29, "percent_of_heat": 1.7}, {"branch": 1, "at": "q = (0, 0, 1/11)", "equivalent_wavevectors": 2, "frequency_cm-1": 14, "speed_km_per_s": 2.1, "lifetime_ps": 46, "percent_of_heat": 1.6}, {"branch": 3, "at": "q = (0, 0, 1/11)", "equivalent_wavevectors": 2, "frequency_cm-1": 22, "speed_km_per_s": 3.4, "lifetime_ps": 16, "percent_of_heat": 1.5}, {"branch": 2, "at": "q = (0, 1/7, 0)", "equivalent_wavevectors": 2, "frequency_cm-1": 12, "speed_km_per_s": 1.9, "lifetime_ps": 53, "percent_of_heat": 1.5}, {"branch": 1, "at": "q = (0, 1/7, 0)", "equivalent_wavevectors": 2, "frequency_cm-1": 8, "speed_km_per_s": 1.3, "lifetime_ps": 110, "percent_of_heat": 1.4}], "heat_capacity_weighted_anharmonic_linewidth_percent_of_frequency": 5.8, "cubic_forces_at_classical_thermal_displacements_percent_of_harmonic": 19, "four_phonon_percent_of_heat_carrying_phonons_scattering": 21, "tunnelling_percent_of_conductivity": 17}, "structure": {"cell": {"a": 8.972, "b": 7.93, "c": 4.856, "beta": 99.46}, "sites": [["Sn", "4g", 0, 0.2106, 0], ["Ge", "4i", 0.2717, 0, 0.5016], ["O", "4i", 0.1117, 0, 0.2104], ["F", "8j", 0.1771, 0.1693, 0.6989]], "relaxed_in": "r²SCAN+rVV10", "starting_structure": "a calculated one, made by putting other elements into a structure from the Materials Project or the Crystallography Open Database and relaxing it with the learned potential PET-OMat"}, "ground_state": {"method": "r²SCAN+rVV10", "program": "dft", "energy_above_hull_meV_per_atom": 85, "magnetic_order": "none"}, "notes_on_the_results": {"notes": ["The lowest value by direction isn't settled, since much of it is tunnelling between modes, which this method overestimates across weakly bound layers or chains. So only the highest counts as a value.", "The conductivity would be 25% higher without four-phonon scattering, and 1% lower in the relaxation-time approximation.", "Our own correction for the longest sound waves, which phono3py's mesh samples poorly, gives 10% of the conductivity.", "The grains' walls are taken to scatter every phonon. The conductivity in grains includes 0.24 W/(m K) of tunnelling, which was calculated again with the walls' scattering added to the modes' widths.", "Tunnelling isn't calculated again for the mean values without four-phonon scattering and with one isotope of each element, but is held at 0.23 W/(m K).", "By the fitted force constants, the lowest optical mode at Γ is 60 cm⁻¹, with 66% of its kinetic energy on Sn and 27% on Ge; and the lowest mode of the waves that double the cell, at the zone-boundary point q = (1, 0, 0), is 27 cm⁻¹, with 47% of its kinetic energy on Ge, 28% on F and 25% on Sn. Under 40 cm⁻¹ the fit can be off by tens of cm⁻¹, and can hide a weak instability. A mode can be low because its atoms are heavy, so these shares needn't show which atom is held most loosely.", "At 300 K its phonons are strongly damped. Heat then also shifts their frequencies, which is left out, and can change the value by a third or more.", "A separate calculation of its harmonic spectrum, by frozen waves, found no imaginary mode at its own wavevectors."]}, "run_times": {"this_property": ["Drawing of randomly displaced supercells: 2 s on 4 vCPUs (AMD EPYC).", "r²SCAN+rVV10 single point, 84 runs: from 9 s (30 atoms, 4 k-points) to 23 s (50 atoms, 4 k-points) on 4 vCPUs (AMD EPYC), summing to 21 min.", "r²SCAN+rVV10 single point, 62 runs: from 5 s (40 atoms, 2×2×2 k-mesh) to 14 s (50 atoms, 2×2×2 k-mesh) on 16 vCPUs, summing to 9.7 min.", "r²SCAN DFPT permittivity and Born charges with their ground state (10 atoms, 60 k-points, further k-points of its own for the field's response): 13 s on 16 vCPUs (AMD EPYC).", "phono3py and FourPhonon, phonon Boltzmann transport with three-phonon scattering and randomly sampled four-phonon processes, after a fit of force constants to given forces (10 atoms, 1,078 three-phonon q-points): 6.1 min on 16 vCPUs (AMD EPYC).", "Together these used 5.7 vCPU-hours."]}}